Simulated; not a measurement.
{"formula": "La3AlO", "space_group": "Pm-3m", "property": "optical response and colour of a metal", "method": {"name": "r²SCAN+rVV10", "program": "dft", "known_error": "In our tests on 21 metals, its reflectance near 633 nm missed the measured one by 4 percentage points in the median, but by 19 to 28 in copper, TiN and AuAl₂, and in an earlier test by 38 in VN."}, "notes": ["The spectrum is that of independent particles, without local fields or spin–orbit coupling. The free electrons' damping isn't calculated, but taken as 0.1 eV. The transitions between bands are smeared by 0.1 eV, and their lifetimes, which would smooth peaks and dips, are left out.", "A reflectance is a flat surface's at normal incidence, and the colour is that of its mirror reflection in daylight. They and ε are means over polarisations. The film is free-standing and has that mean ε, and the sunlight is AM1.5G. The sphere is far smaller than the wavelength, and a value for a range is a mean over photon energy. The dip is the lowest clear local minimum from 390 to 750 nm, and its place is only rough.", "r²SCAN+rVV10 misplaces the f levels of La, so the transitions from or to them are unreliable.", "The lowest plasmon is taken as the first energy at which ε₁ rises through zero with an ε₂ under 2, or under 5 if that zero is sharp. The strongest peak of energy loss can lie far higher."], "structure": {"cell": {"a": 5.018}, "sites": [["La", "3c", 0, 0.5, 0.5], ["Al", "1a", 0, 0, 0], ["O", "1b", 0.5, 0.5, 0.5]], "relaxed_in": "r²SCAN+rVV10", "starting_structure": "a calculated one from the Materials Project"}, "values": {"unscreened_plasma_energy_of_free_electrons_eV": 3.92, "lowest_plasmon_eV": 7.98, "interband_onset_eV": null, "reflectance_percent": {"450 nm": 63, "550 nm": 59, "633 nm": 67, "650 nm": 67}, "permittivity_at_633_nm": {"ε1": -12, "ε2": 22}, "dip_in_reflectance": {"wavelength_nm": 530, "reflectance_percent": 58}, "interband_ε2": {"0.5 eV": 29, "0.75 eV": 35, "1 eV": 25, "1.25 eV": 26, "1.5 eV": 27, "2 eV": 20, "3 eV": 6.6, "5 eV": 6.3}, "plasmonic_quality_−ε1/ε2_at_633_nm": 0.54, "colour_CIELAB": {"L*": 83, "a*": 4, "b*": -1, "C*": 5}, "sunlight_absorbed_by_an_opaque_piece_percent": 39, "daylight_through_a_10_nm_film_percent": 26, "absorption_of_a_small_sphere_in_water_um2_per_um3": {"400 to 700 nm": 22, "700 to 1350 nm": 4.8}, "mean_interband_ε2_from_800_to_2500_nm": 28}, "ground_state": {"method": "r²SCAN+rVV10", "program": "dft", "energy_above_hull_meV_per_atom": 0, "magnetic_order": "none"}, "notes_on_the_results": {"notes": ["The DFT code found the electrons' ground state again for the spectrum, with its own PAW datasets, at the structure that an earlier build had relaxed. The spectrum's ε₁ includes, at each photon energy, the part from the empty bands above those that are summed, and from the atoms' cores where their datasets allow that.", "The mean ε₁ first rises through zero at 1.05 eV, but with an ε₂ of 25 that is too damped to count as a plasmon. The lowest zero that is sharp, or has little loss, is the plasmon at 7.98 eV.", "Up to 8 eV, the mean ε₂ of the transitions between bands has local peaks of 35 at 0.8 eV, 33 at 1.7 eV and 7.4 at 4.7 eV. It is already over 1 at 0.3 eV, the lowest energy that is looked at, so no onset is given. A clear window, in which it stays under 1 just above the plasmon, is looked for only where the plasmon lies under 5 eV.", "Between 0.5 and 5 eV, a small sphere of it in water absorbs with its most prominent peak at 3.60 eV, where its cross-section for each volume is 74 μm² per μm³ and ε is −2.1 + 4.8i. The sphere's plasmon needs ε₁ near −3.5 and a small ε₂."]}, "run_times": {"this_property": ["r²SCAN+rVV10 single point with independent-particle optics (5 atoms, 500 k-points, 73 empty bands, k·p interpolation between the k-points): 26 s on 16 vCPUs (Intel Xeon)."]}}